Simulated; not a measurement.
{"what": "Modifying a surface, as before an etch: OH replaced by Br, on a rearranged form of amorphous InGaZnO₄ with OH", "coverage": "1 exchange in the cell, which is 0.9 per nm²", "series": "The coverage changes, through 1, 2, 4, 6 and 8 in the cell.", "method": "Plane-wave PAW DFT in our DFT code, with a smooth cutoff centred on 570 eV, a Γ-centred 2×2 mesh, a dipole correction, and Gaussian smearing of 0.02 eV, extrapolated to zero. Slabs and gases were relaxed in r²SCAN+rVV10. RPBE, rev-vdW-DF2 and HSE06 are single points on the r²SCAN+rVV10 structures and lattice, and of those only rev-vdW-DF2 has dispersion. The cell keeps the untreated lattice, so a modified layer can be strained. Energies have no zero-point, thermal or spin–orbit terms, and none is a barrier. Each slab's energy had a search for lower electronic states, spin-polarised ones included (a lighter one in HSE06). Each gas is the lowest of a few shapes, in each functional's own lowest spin, which needn't be the measured ground state.", "starting_surface": "Ga₁₂In₁₂Zn₁₂H₁₄O₅₅, over 116.4 Å². The slab was cut from a glass that the learned potential PET-MAD-S 1.6 quenched from the melt, and that r²SCAN+rVV10 relaxed to zero stress. Its lower part is held, and carries three split water molecules. That potential placed the water, and annealed the slab, and r²SCAN+rVV10 then chose among several forms. This is one patch of 1.2 nm² of one glass, whose sites differ from each other and from other patches'. All that, and any count in its name, describes the surface as it was first made. A further search with nothing added, on learned potentials and then in DFT, found a rearranged form, which is the start here. Its energy against the first, in eV a cell, is -0.44 in r²SCAN+rVV10, -0.20 in RPBE and -0.43 in rev-vdW-DF2. Back bonds broken: 3 Ga–O, 2 In–O and 1 Zn–O. New ones: 2 In–O, 1 Ga–O and 1 Zn–O. A real surface needn't have this form.", "search": "Basin hopping with short anneals, on the learned potentials PET-MAD-XS and PET-MAD-S (1.6), which have no spin, tried 4,836 structures, with the added atoms on the surface, in its bonds and beneath it. The lowest from a search that began on the surface as it was first made was a start and a candidate too. The lowest structures with other added elements were also tried here, first on a learned potential. The surface's own atoms could move, but none was added or lost beyond the exchange, which fixes only the net composition. A structure didn't count if a molecule had come off (but for a hydride that hydrogen bonds hold), if two like added atoms had bonded, if one lay among the held atoms, or if it stood over 6 Å above the starting top. DFT calculated 17 of them and relaxed 15, with PET-MAD-S choosing the optimiser's steps. The lowest in this cell needn't be the real surface's form, nor one that it can reach.", "known_errors": "This surface's values haven't been checked against measurements. On elemental metals, r²SCAN+rVV10 overbound 14 measured adatoms by a mean 12% of their bonds (0.41 eV), and RPBE erred by 5%. Against nine measured enthalpies of reactions among main-group gases, the bare electronic energies were off by a mean 2% (0.16 eV) in r²SCAN+rVV10, 8% in RPBE, 5% in rev-vdW-DF2 and 2% in HSE06. Against four of tungsten's fluorides, which also lack spin–orbit coupling, r²SCAN+rVV10 overbound by a mean 7% (0.9 eV). Removal energies haven't been checked against measurements, and aren't etch rates. They can jump by several eV between coverages, with how well the hole heals. Of about 1,600 whose remaining atoms another calculation also reached, a fifth were over 10% lower with the rest in its lowest known form. RPBE's removal energies can be far below the others'. In one test each on Si, TiN and HfO₂, relaxing the slabs in RPBE at its own volume raised them by 1, 5 and 19% (up to 0.65 eV), which closed under a fifth of that difference. A second search, twice as hard and from another seed, ended over 0.05 eV a cell above or below the first in 3 of 78 plain overlayers, and in 33 of 76 rebuilt layers. Those 33 differed by a median 3% of the mean reaction energy (0.04 eV), and four by over 10%. On the same structures and one k-point, VASP differed from our DFT code by a mean 0.7% in both 173 reaction energies (0.01 eV) and 100 removal energies (0.03 eV).", "lowest_structure_in_r²SCAN+rVV10": "The added atoms lie on the surface, and break none of its back bonds.", "reaction_energies_eV (negative is downhill)": [{"reaction": "OH(surface) + HBr(g) → Br(surface) + H₂O(g)", "mean_from_the_starting_surface": {"r²SCAN+rVV10": -1.08, "RPBE": -1.1, "rev-vdW-DF2": -1.11, "HSE06": -1.12}, "methods_on_its_sign": "they agree"}, {"reaction": "OH(surface) + 1/2 Br₂(g) → Br(surface) + 1/2 O₂(g) + 1/2 H₂(g)", "mean_from_the_starting_surface": {"r²SCAN+rVV10": 0.88, "RPBE": 0.78, "rev-vdW-DF2": 0.88, "HSE06": 0.95}, "methods_on_its_sign": "they agree"}], "the_modified_layer": {"about": "All in r²SCAN+rVV10, as means over each group. For the surface's own atoms, two numbers are the values before and after the modification. Bonds are judged by distance. A back bond joins two of the starting surface's atoms, other than H and terminal groups, and counts as broken once it's 25% longer or another atom has gone into it. ICOHP (more negative for a stronger covalent bond, and not a bond energy) and the bond order ICOBI come from our DFT code's own, still provisional projection, and compare only between bonds of the same elements. Bader's charges are left out where their basins are in doubt. Löwdin's depend on the projection, and show only trends.", "added_atoms": [{"atoms": "1 Br, bonded to 1 In", "height_over_those_Å": 2.02, "Bader_charge_e": -0.61, "Löwdin_charge_e": -0.36, "Br–In": {"length_Å": 2.556, "ICOHP_eV": -5.07, "ICOBI": 0.74}}], "lowest_and_highest_added_atom_over_the_starting_top_Å": [-0.05, -0.05], "mean_distance_to_the_nearest_like_added_atom_Å": {"Br": 10.76}, "the_surface's_atoms": [{"atoms": "1 In, bonded to 1 Br of the added atoms", "rise_Å": 0.14, "Bader_charge_e": [1.98, 1.89], "change_of_Löwdin_charge_e": -0.16, "back_bonds_an_atom": {"before": 6.0, "kept": 5.0, "lost_in_the_exchange": 1.0}, "kept_back_bonds": {"to": "O", "length_Å": [2.209, 2.217], "ICOHP_eV": [-3.2, -3.13], "ICOBI": [0.38, 0.374]}}], "broken_back_bonds_in_the_cell": 0}, "levels_eV": {"about": "The edges are the highest filled and lowest empty levels on the mesh, from the vacuum over the top face. The whole slab's are often states of its untreated back, so the upper half's take only levels with a third or more of their weight above about the starting slab's middle, and can jump by 1 eV or more as a level crosses that share. They are a thin slab's, which may be surface states, and aren't the bulk's ionisation energy or electron affinity.", "edges": {"r²SCAN+rVV10": {"before": {"whole_slab": [-6.23, -4.21], "upper_half": [-6.33, -4.21]}, "after": {"whole_slab": [-6.78, -4.72], "upper_half": [-7.06, -4.72]}}, "HSE06": {"before": {"whole_slab": [-6.98, -3.91], "upper_half": [-7.24, -3.91]}, "after": {"whole_slab": [-7.54, -4.43], "upper_half": [-7.75, -4.43]}}}, "rise_of_the_vacuum_level_over_the_held_atoms'_potential": {"r²SCAN+rVV10": 0.52, "RPBE": 0.5, "rev-vdW-DF2": 0.48, "HSE06": 0.52}}, "other_structures": {"others_that_r²SCAN+rVV10_relaxed_to_within_0.01_to_0.2_eV_a_cell": 7, "some_with_other_sites_or_bonds (which needn't be the next lowest)": [{"r²SCAN+rVV10_energy_above_this_one_eV_a_cell": 0.12, "added_atoms": "1 Br bonded to 2 Zn. Broken bonds of the surface's own: 0."}, {"r²SCAN+rVV10_energy_above_this_one_eV_a_cell": 0.27, "added_atoms": "1 Br bonded to 1 In. Broken bonds of the surface's own: 5. New ones: 5."}]}, "structure": {"about": "Relaxed in r²SCAN+rVV10, in Cartesian Å, and without its 68 deepest atoms.", "cell": [[10.829, 0.0, 0.0], [0.318, 10.751, 0.0], [0.0, 0.0, 32.0]], "added": ["Br 2.40 1.08 13.91"], "others": ["H 11.05 10.31 13.82", "H 0.59 4.28 13.79", "O 10.25 10.07 13.32", "H 4.16 3.95 13.04", "H 5.66 0.15 12.97", "O 0.50 3.92 12.90", "H 9.75 2.98 12.77", "O 10.22 6.51 12.77", "O 7.22 5.09 12.68", "O 5.81 10.07 12.51", "H 3.78 9.55 12.41", "O 8.97 2.51 12.40", "Zn 10.23 8.40 12.37", "Ga 8.43 6.34 12.24", "O 3.72 3.87 12.19", "Zn 9.49 0.65 12.00", "In 1.96 2.58 11.89", "O 8.27 8.11 11.85", "O 3.17 9.08 11.82", "Ga 7.84 3.77 11.60", "Ga 10.98 5.24 11.53", "Ga 7.13 9.48 11.44", "O 0.48 1.12 11.18", "Zn 1.77 10.15 11.02", "O 6.44 2.78 10.88", "O 8.01 0.05 10.86", "O 9.18 5.08 10.84", "O 1.37 6.45 10.77", "Ga 4.68 3.31 10.68", "O 11.07 8.94 10.68", "H 1.07 7.38 10.65", "O 1.07 3.90 10.38", "O 3.48 1.94 10.35", "Zn 4.17 8.65 10.25", "O 6.11 8.58 10.15"]}, "beyond_DFT": {"method": "The RPA is exact exchange and the random-phase approximation's correlation on PBEsol's orbitals, in our DFT code, as single points without spin on the r²SCAN+rVV10 structures, and rSE adds renormalised single excitations. The slabs have one shifted k-point, or 2×2 where that needed a large correction, and 10 Å or more of vacuum, and the response a cutoff of 200 eV, with our DFT code's own corrections for the mesh and that cutoff. A 2×2 mesh moved three such energies by at most 2%, and six with large corrections by 1 to 22% (about 0.02 eV at most). 400 eV moved three on Si(100) by about 1%. These values haven't been checked against measurements.", "k_mesh": "1×1", "reaction": "OH(surface) + HBr(g) → Br(surface) + H₂O(g)", "mean_from_the_starting_surface_eV": {"RPA": -1.04, "RPA+rSE": -0.93}}, "run_times": ["r²SCAN+rVV10 relaxation of the starting surface in our DFT code, with other functionals' single points, 2 runs (105 atoms): 732 to 1,729 s each on 16 vCPUs (AMD EPYC, Intel Xeon).", "r²SCAN+rVV10 relaxations of a gas in our DFT code, with other functionals' single points, 5 runs (2 to 3 atoms): 29 to 800 s each on 8 vCPUs (AMD EPYC).", "r²SCAN+rVV10 relaxations with the treatment undone, in our DFT code (105 atoms): 537 s on 16 vCPUs (Intel Xeon).", "HSE06 single points in our DFT code, from r²SCAN+rVV10's states, 2 runs (104 to 105 atoms): 1,409 to 1,564 s each on 32 vCPUs (AMD EPYC 9755).", "basin hopping on the learned potentials PET-MAD-XS and PET-MAD-S (1.6), 2 runs (104 atoms): 1,357 to 2,013 s each on 16 vCPUs (AMD EPYC).", "r²SCAN+rVV10 relaxations of a coverage's candidates in our DFT code, with other functionals' single points (104 atoms): 3,411 s on 16 vCPUs (Intel Xeon 6975P-C).", "relaxations with a learned potential, and not DFT (104 atoms): 2 s on one shared H100.", "a look for atoms to remove, on the learned potential PET-MAD-S (1.6): 1 s on 16 vCPUs (AMD EPYC 9755).", "the RPA on PBEsol's orbitals, in our DFT code, 3 runs (3 to 105 atoms): 14 to 47 s each on one H100.", "the RPA on PBEsol's orbitals, in our DFT code (2 atoms): 13 s on one H200."]}